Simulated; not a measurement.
{"series": "Pt(acac)* (acac is acetylacetonate, C5H7O2), on the clean faces of conductors", "what_changes": "the face", "about": "These values are gathered from the members' own records, and the series may have further members that aren't given here. A pair of members is compared in the methods that have both. The methods disagree on it if two put it in opposite orders, each by more than any stated margin, and it's otherwise too close to tell if one is within that margin. Signs are counted likewise. A percentage is null where the mean size is within the margin. Agreement between methods doesn't show that they're right.", "quantities": [{"quantity": "the energy of Pt(solid) + 5 CH4(g) + 2 H2O(g) → Pt(acac)* + 8.5 H2(g), in eV", "methods_and_checks": ["Plane-wave PAW DFT. rev-vdW-DF2 made the structures and vibrations, from starts that learned potentials proposed, and r²SCAN+rVV10, optB88-vdW and RPBE are single points on those structures. optB88-vdW is close kin to rev-vdW-DF2, so their agreement shows little, and RPBE has no dispersion, so it binds large fragments too weakly. A star marks what is adsorbed. Each fragment is alone in its cell on a clean face, where a film that grows is crowded and rough. Energies are electronic, with no zero-point energy unless they say so. Against 9 binding energies of H, O and small molecules on Ru, Rh and Ir, derived from measurements, the mean absolute error was 0.33 eV (29% of the mean size) in rev-vdW-DF2, 0.49 (43%) in r²SCAN+rVV10, 0.33 (29%) in optB88-vdW and 0.29 (25%) in RPBE. In rev-vdW-DF2, all of them were too strong. RPBE's error is mostly that of NH₃ and two alkanes, which it binds too weakly or not at all. In rev-vdW-DF2, 7 differences between them of over 0.2 eV (0.61 on average) were 25% off, and 100% had the right sign. So rev-vdW-DF2 missed our pass mark (0.2 eV and 25%, with differences under 50% off and 85% right in sign). Trends between faces are barely tested. No measured case had a halogen, a precursor or a large ligand, or was on Mo or a compound. In all 26 whole reactions that were checked against tabulated enthalpies (of metal halides, carbonyls and RuO₄), all four methods put the way from the gaseous precursor to the film too far uphill, by a mean 1.6 to 1.9 eV a molecule (47% to 57% of the mean size). Their spread doesn't show this error, and how it's shared among the steps is unknown."], "members": [{"member": "Pt(111)", "rev-vdW-DF2": 5.42, "r²SCAN+rVV10": 5.93, "optB88-vdW": 5.14, "RPBE": 6.85}, {"member": "PtSi(011)", "rev-vdW-DF2": 3.45, "r²SCAN+rVV10": 3.74, "optB88-vdW": 3.27, "RPBE": 5.4}], "agreement": {"margin": 0.05, "all methods but RPBE": {"on_each_member's_sign": {"agree": 2, "disagree": 0}, "on_each_pair's_order": {"agree": 1, "disagree": 0}}, "all methods": {"on_each_member's_sign": {"agree": 2, "disagree": 0}, "on_each_pair's_order": {"agree": 1, "disagree": 0}}, "r²SCAN+rVV10 against rev-vdW-DF2": {"on_each_member's_sign": {"agree": 2, "disagree": 0}, "on_each_pair's_order": {"agree": 1, "disagree": 0}, "mean_difference": 0.4, "mean_absolute_difference_as_percent_of_the_mean_size": 9.0, "mean_absolute_difference_in_changes_between_members_as_percent_of_their_mean_size": 11.2}, "optB88-vdW against rev-vdW-DF2": {"on_each_member's_sign": {"agree": 2, "disagree": 0}, "on_each_pair's_order": {"agree": 1, "disagree": 0}, "mean_difference": -0.23, "mean_absolute_difference_as_percent_of_the_mean_size": 5.2, "mean_absolute_difference_in_changes_between_members_as_percent_of_their_mean_size": 5.1}, "RPBE against rev-vdW-DF2": {"on_each_member's_sign": {"agree": 2, "disagree": 0}, "on_each_pair's_order": {"agree": 1, "disagree": 0}, "mean_difference": 1.69, "mean_absolute_difference_as_percent_of_the_mean_size": 38.1, "mean_absolute_difference_in_changes_between_members_as_percent_of_their_mean_size": 26.4}}}]}